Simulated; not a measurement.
{"property": "hyperfine couplings of a paramagnetic defect, as ESR and ENDOR would see them", "host": "wurtzite GaN", "formula": "GaN", "defect": "Fe on a site of Ga", "symbol": "Fe_Ga", "charge": 0, "spin_S": "5/2", "method": "Every coupling is calculated by DFT, and not measured, in the plane-wave PAW program VASP 6.6.1 (a patched build), with the tensors as in Szász, Hornos, Marsman and Gali (Phys. Rev. B 88, 075202). Each is under its method's name: the screened hybrid HSE06; DD-PBE0, an unscreened hybrid with a share of 1/ε∞ = 0.184 of exact exchange (with ε∞ from r²SCAN in our DFT code); the meta-GGA r²SCAN; or the GGA PBEsol. With less exact exchange a trapped carrier tends to spread further. The cell has 156 sites, on r²SCAN's lattice from our DFT code, with the Γ point alone, a cutoff of 405 eV and the PAW files Fe_pv, Ga_d_GW and N. The starting structure and the spin came from an earlier search over sites, shapes and spins, in r²SCAN and HSE06 in our DFT code. HSE06 relaxed it at that spin, aiming at forces under 0.05 eV/Å. Each method was then made self-consistent at that one structure and spin, from HSE06's orbitals. To show the one k-point's error, which is probably smaller in the hybrids, PBEsol was also run on a 2×2×2 Monkhorst–Pack mesh. The contact term includes VASP's perturbative term for the core's polarisation at Fe and N, which VASP finds with a GGA's potential in every method. It leaves out the frozen core's polarisation at Ga. No zero-field splitting is given, since this method can't give one for spins on heavier atoms or on separate anions. The calculation is scalar-relativistic, with no spin–orbit coupling, and so has no g shift and no orbital term. It has no vibrations either. Nuclear spins, moments and abundances are from EasySpin's table, after Stone (IAEA INDC(NDS)-0658 and 0650).", "lab_check": "For transition-metal guests' own nuclei, the method missed its check against 28 measured couplings: HSE06's median error in a coupling's size was 39%, with 8 within 30%. DD-PBE0's was 39%, r²SCAN's 51% and PBEsol's 48%. Even the 16 d³ and d⁵ ions of V to Fe, which have little orbital moment, were all too small in size in HSE06, by 30 to 57%. The 5 d⁷ and d⁸ ions of Co, Ni and Cu, whose orbital term is left out, were all too large, by 15 to 216%. For nuclei other than transition-metal guests' own, the method passed its check against 73 measured couplings of 45 centres: HSE06's median error in a coupling's size was 7%, with 65 within 30%. DD-PBE0's was 7%, r²SCAN's 10% and PBEsol's 19%. HSE06's median error in 16 measured quadrupole couplings' sizes was 8%, and 58 of 71 centres had the point group of their source's model. Signs weren't checked, and many of the measured values were read from abstracts or from others' tables. Another 8 measured centres have no finished calculation.", "known_error": "In tests in HSE06 on a few centres, the largest coupling of the atom with the most spin changed by up to 7% in a cell twice as large (5 centres, in SiC, AlN, Si₃N₄ and HfO₂), by up to 3% with a higher cutoff and finer grids (9 centres), and by under 1% when relaxed further (10). In the first two of those tests, weaker couplings changed by up to 11% and 6%. All of those were at the Γ point. For five more centres in smaller cells of InGaZnO₄, In₂O₃ and ZnO, three of them at a mean-value point, the higher cutoff and finer grids changed none by over 4%. In narrower gaps the spin reaches further, and the errors are larger: for Se⁺ in Si, in PBEsol, 512 sites on a mesh changed the nearest Si's coupling by about 20%, and a weaker one by over a factor of two. Each PAW file was tested on a few small radicals or free ions, against all-electron X2C in PySCF in the same functional, with the coupling's operator by our own code. Each isotope below has VASP's error in a for the worst test with s-like spin, and for the worst with pure p or d spin, whose a comes from polarisation alone, where there was such a test. Those errors are percentages of the all-electron HSE06 value, and a positive one lies on the side away from zero. With p or d spin, much of r²SCAN's and PBEsol's difference from HSE06 in a is this error in the core's treatment, so b and the atoms' spins compare the functionals more fairly. The field gradients weren't tested in that way. Quadrupole couplings of B, Zn, Ga, Ge and In may be somewhat off. Searching 61 defects again, with three times the random moves, found a lower state at 7 of their 183 stable charges (4%).", "definitions": "Couplings are for H = S·A·I, with the state's whole spin S, and include the sign of the isotope's magnetic moment. The isotropic part a is the contact term. The axial part b is half of the dipolar principal value of largest size, so an axial tensor has a + 2b along its axis and a − b across it. At g = 2, 28.0 MHz splits a line by 1 mT. Vzz is the electric field gradient's principal value of largest size, and η is |Vxx − Vyy|/|Vzz|. In the methods other than HSE06, b and Vzz are from the principal values whose axes lie nearest to HSE06's. An atom's spin is the net spin, in electrons, of all the space that is nearer to it than to any other atom, so a vacancy's is shared among its neighbours. The parts by angular momentum are those within its PAW sphere, which misses much of a diffuse orbital and can take in some of a neighbour's. Places are in Å from the defect's middle. They and the axes are in the Cartesian frame of the primitive cell below. A small v is a vacancy.", "notes": ["Spin lies in the d shell of Fe. Except in high-spin d⁵ and octahedral d³, the missing orbital term can change its couplings by up to a factor of three, or even their sign."], "structure_in_HSE06": {"in_words": "One Fe lies on a 4-fold site of Ga, with 4 N at 1.96 to 1.97 Å.", "atoms_as_element_x_y_z_spin": ["Fe 0.00 0.00 0.00 4.14", "N 0.00 1.86 -0.64 0.16", "N -1.61 -0.93 -0.64 0.16", "N 1.61 -0.93 -0.64 0.16", "N 0.00 0.00 1.97 0.16"]}, "spin_on_all_atoms_by_element": {"HSE06": {"Fe": 4.14, "Ga": 0.11, "N": 0.76}, "DD-PBE0": {"Fe": 4.07, "Ga": 0.12, "N": 0.81}, "r²SCAN": {"Fe": 3.99, "Ga": 0.13, "N": 0.88}, "PBEsol": {"Fe": 3.83, "Ga": 0.18, "N": 0.99}, "PBEsol on the mesh": {"Fe": 3.83, "Ga": 0.18, "N": 0.98}}, "isotopes": {"⁵⁷Fe": {"I": "1/2", "γ/2π_MHz/T": 1.379, "natural_abundance_percent": 2.119, "tests_on_radicals": {"with pure d spin": {"all_electron_a_in_HSE06_MHz": -40.0, "VASP's_error_percent": {"HSE06": -3, "r²SCAN": 23, "PBEsol": 2}}}}, "⁶⁹Ga": {"I": "3/2", "γ/2π_MHz/T": 10.248, "Q_barn": 0.171, "natural_abundance_percent": 60.108, "tests_on_radicals": {"with s-like spin": {"all_electron_a_in_HSE06_MHz": 1783, "VASP's_error_percent": {"HSE06": -1, "r²SCAN": -3, "PBEsol": 0}}, "with pure p spin": {"all_electron_a_in_HSE06_MHz": -310, "VASP's_error_percent": {"HSE06": 22, "r²SCAN": 31, "PBEsol": 5}}, "VASP's_error_in_b_in_HSE06_percent": -2}}, "¹⁴N": {"I": "1", "γ/2π_MHz/T": 3.078, "Q_barn": 0.02044, "natural_abundance_percent": 99.632, "tests_on_radicals": {"with s-like spin": {"all_electron_a_in_HSE06_MHz": 127, "VASP's_error_percent": {"HSE06": 2, "r²SCAN": 13, "PBEsol": 5}}, "with pure p spin": {"all_electron_a_in_HSE06_MHz": 26.2, "VASP's_error_percent": {"HSE06": 6, "r²SCAN": 67, "PBEsol": 22}}, "VASP's_error_in_b_in_HSE06_percent": 3}}}, "about_the_shells": "No symmetry was imposed on the runs. The approximate point group has those of the crystal's operations that keep the nearby atoms within 0.07 Å (0.2 Å in a flexible network, if its bonds match), and the main spins and their couplings within 15%, in HSE06 or on a mesh if one was run. Spins and tensors are averaged over it, since the supercell and its k-point often have less symmetry than the defect. Where they split like nuclei by more than that, the group found is too low. A shell is the nuclei of one element that lie about as far from the defect's middle and whose principal values match within about 5% of the largest, by symmetry or by chance. Its values are their mean, and its place, neighbours and axis are those of one of them. Only the defect's own atoms, those with the most spin and the most strongly coupled are given, and none that lies nearly as close to the defect's image in the next cell. The values are for one frozen structure, whose spin can be gathered on fewer atoms than ESR finds. A real centre that hops or tunnels between like distortions shows their average, and one on another of the host's sites may differ.", "approximate_point_group": "C3v", "shells": [{"nucleus": "⁵⁷Fe", "count": 1, "role": "the defect's own and the one with the most spin in HSE06", "place_Å": "0.00 0.00 0.00", "neighbours": "4 N at 1.96 to 1.97 Å", "spin_on_each_atom": {"HSE06": 4.136, "DD-PBE0": 4.068, "r²SCAN": 3.993, "PBEsol": 3.829, "PBEsol on the mesh": 3.829}, "spin_in_its_sphere_in_HSE06": {"s": 0.017, "p": 0.091, "d": 3.935}, "isotropic_a_MHz": {"HSE06": -15.5, "DD-PBE0": -14.6, "r²SCAN": -10.9, "PBEsol": -11.4, "PBEsol on the mesh": -11.3}, "core's_part_of_a_in_HSE06_MHz": -27.3, "axial_b_MHz": {"HSE06": 0.04, "DD-PBE0": 0.04, "r²SCAN": 0.05, "PBEsol": 0.06, "PBEsol on the mesh": 0.06}, "principal_values_in_HSE06_MHz": [-15.5, -15.5, -15.4]}, {"nucleus": "⁶⁹Ga", "count": 3, "place_Å": "1.59 -0.92 -2.59", "from_the_nearest_atom_with_the_most_spin_Å": 3.18, "neighbours": "4 N at 1.94 to 1.95 Å", "spin_on_each_atom": {"HSE06": 0.008, "DD-PBE0": 0.009, "r²SCAN": 0.01, "PBEsol": 0.013, "PBEsol on the mesh": 0.013}, "spin_in_its_sphere_in_HSE06": {"s": 0.002, "p": 0.004, "d": 0.003}, "isotropic_a_MHz": {"HSE06": 6.21, "DD-PBE0": 6.89, "r²SCAN": 7.35, "PBEsol": 9.94, "PBEsol on the mesh": 10.2}, "axial_b_MHz": {"HSE06": 0.98, "DD-PBE0": 1.03, "r²SCAN": 1.03, "PBEsol": 1.23, "PBEsol on the mesh": 1.23}, "principal_values_in_HSE06_MHz": [8.16, 5.6, 4.86], "axis_of_b_in_HSE06": "-0.11 0.07 0.99", "quadrupole_coupling_eQVzz/h_MHz": {"HSE06": 3.35, "DD-PBE0": 3.44, "r²SCAN": 3.55, "PBEsol": 3.77, "PBEsol on the mesh": 3.86}, "η_in_HSE06": 0.04}, {"nucleus": "⁶⁹Ga", "count": 6, "place_Å": "3.19 0.00 0.00", "from_the_nearest_atom_with_the_most_spin_Å": 3.19, "neighbours": "4 N at 1.94 to 1.95 Å", "spin_on_each_atom": {"HSE06": 0.009, "DD-PBE0": 0.01, "r²SCAN": 0.011, "PBEsol": 0.014, "PBEsol on the mesh": 0.014}, "spin_in_its_sphere_in_HSE06": {"s": 0.002, "p": 0.004, "d": 0.004}, "isotropic_a_MHz": {"HSE06": 6.26, "DD-PBE0": 7.01, "r²SCAN": 7.32, "PBEsol": 10.0, "PBEsol on the mesh": 10.9}, "axial_b_MHz": {"HSE06": 0.94, "DD-PBE0": 0.99, "r²SCAN": 1.0, "PBEsol": 1.18, "PBEsol on the mesh": 1.16}, "principal_values_in_HSE06_MHz": [8.14, 5.72, 4.92], "axis_of_b_in_HSE06": "0.87 0.40 0.28", "quadrupole_coupling_eQVzz/h_MHz": {"HSE06": -1.86, "DD-PBE0": -1.92, "r²SCAN": -2.02, "PBEsol": -2.17, "PBEsol on the mesh": -2.21}, "η_in_HSE06": 0.99}, {"nucleus": "¹⁴N", "count": 1, "place_Å": "0.00 0.00 1.97", "from_the_nearest_atom_with_the_most_spin_Å": 1.97, "neighbours": "3 Ga at 1.95 Å and 1 Fe at 1.97 Å", "spin_on_each_atom": {"HSE06": 0.162, "DD-PBE0": 0.172, "r²SCAN": 0.184, "PBEsol": 0.2, "PBEsol on the mesh": 0.2}, "spin_in_its_sphere_in_HSE06": {"s": 0.01, "p": 0.098}, "isotropic_a_MHz": {"HSE06": 5.04, "DD-PBE0": 4.95, "r²SCAN": 6.35, "PBEsol": 4.51, "PBEsol on the mesh": 4.58}, "core's_part_of_a_in_HSE06_MHz": -1.49, "axial_b_MHz": {"HSE06": 0.95, "DD-PBE0": 0.97, "r²SCAN": 1.0, "PBEsol": 0.92, "PBEsol on the mesh": 0.93}, "principal_values_in_HSE06_MHz": [6.95, 4.09, 4.09], "axis_of_b_in_HSE06": "0.00 0.00 1.00", "quadrupole_coupling_eQVzz/h_MHz": {"HSE06": -0.75, "DD-PBE0": -0.74, "r²SCAN": -0.74, "PBEsol": -0.73, "PBEsol on the mesh": -0.73}, "η_in_HSE06": 0.0}, {"nucleus": "¹⁴N", "count": 3, "place_Å": "1.61 -0.93 -0.64", "from_the_nearest_atom_with_the_most_spin_Å": 1.96, "neighbours": "3 Ga at 1.94 to 1.95 Å and 1 Fe at 1.96 Å", "spin_on_each_atom": {"HSE06": 0.164, "DD-PBE0": 0.173, "r²SCAN": 0.185, "PBEsol": 0.2, "PBEsol on the mesh": 0.198}, "spin_in_its_sphere_in_HSE06": {"s": 0.009, "p": 0.1}, "isotropic_a_MHz": {"HSE06": 4.76, "DD-PBE0": 4.63, "r²SCAN": 6.0, "PBEsol": 4.09, "PBEsol on the mesh": 4.16}, "core's_part_of_a_in_HSE06_MHz": -1.53, "axial_b_MHz": {"HSE06": 1.0, "DD-PBE0": 1.02, "r²SCAN": 1.05, "PBEsol": 0.99, "PBEsol on the mesh": 0.99}, "principal_values_in_HSE06_MHz": [6.75, 3.83, 3.69], "axis_of_b_in_HSE06": "0.82 -0.47 -0.32", "quadrupole_coupling_eQVzz/h_MHz": {"HSE06": -0.79, "DD-PBE0": -0.77, "r²SCAN": -0.76, "PBEsol": -0.74, "PBEsol on the mesh": -0.73}, "η_in_HSE06": 0.05}, {"nucleus": "⁶⁹Ga", "count": 3, "place_Å": "1.59 -0.92 2.60", "from_the_nearest_atom_with_the_most_spin_Å": 3.18, "neighbours": "4 N at 1.95 Å", "spin_on_each_atom": {"HSE06": 0.009, "DD-PBE0": 0.009, "r²SCAN": 0.01, "PBEsol": 0.013, "PBEsol on the mesh": 0.013}, "spin_in_its_sphere_in_HSE06": {"s": 0.001, "p": 0.005, "d": 0.003}, "isotropic_a_MHz": {"HSE06": 4.33, "DD-PBE0": 4.91, "r²SCAN": 5.38, "PBEsol": 7.42, "PBEsol on the mesh": 7.84}, "axial_b_MHz": {"HSE06": 1.01, "DD-PBE0": 1.07, "r²SCAN": 1.09, "PBEsol": 1.29, "PBEsol on the mesh": 1.29}, "principal_values_in_HSE06_MHz": [6.35, 3.68, 2.95], "axis_of_b_in_HSE06": "0.80 -0.46 0.39", "quadrupole_coupling_eQVzz/h_MHz": {"HSE06": 2.2, "DD-PBE0": 2.25, "r²SCAN": 2.38, "PBEsol": 2.53, "PBEsol on the mesh": 2.57}, "η_in_HSE06": 0.47}, {"nucleus": "⁶⁹Ga", "count": 1, "place_Å": "0.00 0.00 -5.18", "from_the_nearest_atom_with_the_most_spin_Å": 5.18, "neighbours": "4 N at 1.95 to 1.96 Å", "spin_on_each_atom": {"HSE06": 0.0, "DD-PBE0": 0.0, "r²SCAN": 0.0, "PBEsol": 0.0, "PBEsol on the mesh": 0.0}, "isotropic_a_MHz": {"HSE06": -0.75, "DD-PBE0": -0.73, "r²SCAN": -0.65, "PBEsol": -0.33, "PBEsol on the mesh": -0.63}, "axial_b_MHz": {"HSE06": 0.11, "DD-PBE0": 0.11, "r²SCAN": 0.1, "PBEsol": 0.12, "PBEsol on the mesh": 0.12}, "principal_values_in_HSE06_MHz": [-0.86, -0.86, -0.54], "axis_of_b_in_HSE06": "0.00 0.00 1.00", "quadrupole_coupling_eQVzz/h_MHz": {"HSE06": 2.19, "DD-PBE0": 2.1, "r²SCAN": 2.08, "PBEsol": 1.73, "PBEsol on the mesh": 1.84}, "η_in_HSE06": 0.0}, {"nucleus": "⁶⁹Ga", "count": 1, "place_Å": "0.00 0.00 5.19", "from_the_nearest_atom_with_the_most_spin_Å": 5.19, "neighbours": "4 N at 1.95 to 1.96 Å", "spin_on_each_atom": {"HSE06": 0.0, "DD-PBE0": 0.0, "r²SCAN": 0.0, "PBEsol": 0.001, "PBEsol on the mesh": 0.001}, "isotropic_a_MHz": {"HSE06": -0.7, "DD-PBE0": -0.73, "r²SCAN": -0.82, "PBEsol": -0.94, "PBEsol on the mesh": -1.04}, "axial_b_MHz": {"HSE06": 0.13, "DD-PBE0": 0.13, "r²SCAN": 0.13, "PBEsol": 0.14, "PBEsol on the mesh": 0.14}, "principal_values_in_HSE06_MHz": [-0.83, -0.83, -0.43], "axis_of_b_in_HSE06": "0.00 0.00 1.00", "quadrupole_coupling_eQVzz/h_MHz": {"HSE06": 2.63, "DD-PBE0": 2.59, "r²SCAN": 2.61, "PBEsol": 2.4, "PBEsol on the mesh": 2.53}, "η_in_HSE06": 0.0}], "agreement_between_methods": {"about": "Each is against HSE06. The overlap is 1 − Σ|s − s′|/Σ(|s| + |s′|) over all atoms, and is 1 where their spins are the same. The counts and the mean are over the shells above that have a principal value of 5 MHz or more in HSE06, and the mean is of the changes' sizes, in the principal value whose axis lies nearest to that of HSE06's largest.", "DD-PBE0": {"overlap_of_the_atoms'_spins": 0.99, "shells_with_the_same_sign_of_a": "6 of 6", "same_strongest_shell": true, "mean_change_in_the_largest_principal_value_percent": 6}, "r²SCAN": {"overlap_of_the_atoms'_spins": 0.97, "shells_with_the_same_sign_of_a": "6 of 6", "same_strongest_shell": true, "mean_change_in_the_largest_principal_value_percent": 20}, "PBEsol": {"overlap_of_the_atoms'_spins": 0.94, "shells_with_the_same_sign_of_a": "6 of 6", "same_strongest_shell": false, "mean_change_in_the_largest_principal_value_percent": 34}}, "host_crystal": {"space_group": "P6_3mc", "primitive_cell_Å": ["3.1839 0.0000 0.0000", "-1.5920 2.7574 0.0000", "0.0000 0.0000 5.1846"], "supercell_matrix": [[3, -1, 1], [-2, -3, 2], [1, -2, -2]], "nearest_image_Å": 12.6}, "run_times": ["a rough start in PBEsol or PBEsol+U, an HSE06 relaxation, and the couplings in HSE06 and then in the three other methods, and in PBEsol on a mesh, in VASP (156 atoms): 7,888 s on 32 vCPUs (AMD EPYC)."]}